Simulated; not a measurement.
{"formula": "PbSO4", "space_group": "Pnma", "property": "the electronic and static permittivities, Born charges and optical vibrations at Γ", "method": {"name": "the dielectric response, starting from the crystal as relaxed in LDA", "program": "our DFT code", "run_in": "LDA", "as_run": ["Our DFT code calculated the response to a field and the vibrations at Γ by perturbation theory in LDA, for the relaxed crystal."], "by_quantity": ["birefringence: LDA, of the electrons alone, at long wavelengths; in size", "refractive index: LDA, of the electrons alone, at long wavelengths"], "in_general": "Perturbation theory gives the electronic permittivity and, except in most magnets, the Born charges. Where it can't take the ground state's functional, another stands in. Harmonic vibrations give the ions' part. Against measurements, r²SCAN's electronic permittivity was typically 5% off (HSE06's 2%), at worst 31% high or 66% low, and the top frequency 3%. Across 120 crystals, r²SCAN's static permittivity was typically 4% off below 20, and 21% above. Our DFT code gives the electrons' response and force constants. A repeat uses VASP. Our own scripts take slopes where runs give only forces or Berry phases, impose symmetry and sum rules, find the modes, and apply Gonze and Lee's formulas."}, "notes": ["Our DFT code calculated the response to a field and the vibrations at Γ by perturbation theory in LDA, for the relaxed crystal."], "caution": "Some of these results are doubtful; see the notes after them.", "structure": {"cell": {"a": 8.305, "b": 5.3, "c": 6.838}, "sites": [["Pb", "4c", 0.1867, 0.25, 0.1645], ["S", "4c", 0.0649, 0.25, 0.6836], ["O", "4c", 0.1984, 0.25, 0.5405], ["O", "4c", 0.4061, 0.25, 0.9089], ["O", "8d", 0.0814, 0.0222, 0.8105]], "relaxed_in": "LDA", "starting_structure": "a measured one from the Crystallography Open Database"}, "values": {"electronic_permittivity": 3.9, "static_permittivity": null, "refractive_index": 1.975, "birefringence": 0.025, "lowest_optical_vibration_at_Γ_in_cm⁻¹": -28, "highest_vibration_at_Γ_without_the_longitudinal_shift_in_cm⁻¹": 1208, "highest_vibration_at_Γ_with_the_longitudinal_shift_in_cm⁻¹": 1222}, "notes_on_the_results": {"notes": ["Electronic permittivity ε∞, with the ions held: 3.95 along a, 3.85 along b and 3.89 along c, with a mean of 3.90. Well below the gap and above the vibrations, the mean gives a refractive index of 1.975, and the birefringence is 0.025.", "Born charges in e, as means over directions: Pb +3.60 (principal values +3.26, +3.49 and +4.05), S +3.91, O1 −1.82 (principal values −2.80, −1.44 and −1.22), O2 −1.71 (principal values −2.98, −1.14 and −1.02), O3 −1.99 (principal values −2.74, −1.71 and −1.50).", "The static permittivity is too unsure to count as a result. A vibration at Γ is imaginary, at 28i cm⁻¹, so in LDA the crystal would distort, unless zero-point motion or heat holds it. The ions' response holds only at a minimum. Moving the atoms along the vibration at 28i cm⁻¹ would lower the space group to P2_1/c. From the electrons and the real vibrations alone, the static permittivity would be 28.3 along a, 10.7 along b and 25.0 along c, with a mean of 21.3.", "Optical vibrations at Γ, without the longitudinal shift, run from 28i to 1208 cm⁻¹, and number 69. Other imaginary ones lie at 7i cm⁻¹. The lowest one's kinetic energy is 75% Pb and 25% O, and the highest one's 56% O and 44% S. With the field that a long polar wave brings, the highest frequency in any direction is 1222 cm⁻¹.", "By site, the lowest vibration's kinetic energy is 75% Pb and 13% O2."], "on_the_method": {"caveats": ["The static permittivity is too unsure to count as a result. A vibration at Γ is imaginary, at 28i cm⁻¹, so in LDA the crystal would distort, unless zero-point motion or heat holds it.", "Other imaginary ones lie at 7i cm⁻¹."]}}, "run_times": {"this_calculation": ["Our DFT code, LDA DFPT Γ-point phonons, permittivity and Born charges with their ground state (24 atoms, 36 k-points, 144-point k-mesh for the field's response in a reduced basis): 1.9 min on 16 vCPUs (AMD EPYC)."]}}